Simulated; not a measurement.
{"formula": "CaMg30ZnO32", "space_group": "P4/mmm", "property": "Bader charges", "method": {"name": "r²SCAN, with Bader's analysis of the density", "program": "our DFT code", "known_error": "In our tests on over 100 crystals, our DFT code's and VASP's mean charges of an element differed by 0.01 e in the median, and by about 0.3 e at most, in perchlorates, where our DFT code's match a calculation with all the electrons."}, "notes": ["Sites are numbered by element in the order of the structure's list, and are given only where an element's atoms differ by 0.05 e or more.", "A Bader charge is not an oxidation state: in a salt it's usually smaller, and in an alloy it also counts how the atoms share the space.", "Our own script averages the atoms' charges, and gives any maximum of the density on a bond between two like atoms of a non-metal or metalloid to those atoms.", "The remaining notes are on the crystal's structure and ground state.", "The gap in r²SCAN is typically 20 to 30% too narrow, by our tests."], "structure": {"cell": {"a": 8.459, "c": 8.461}, "sites": [["Ca", "1a", 0, 0, 0], ["Mg", "1b", 0, 0, 0.5], ["Mg", "1d", 0.5, 0.5, 0.5], ["Mg", "2e", 0, 0.5, 0.5], ["Mg", "2f", 0, 0.5, 0], ["Mg", "4j", 0.2531, 0.2531, 0], ["Mg", "4k", 0.2504, 0.2504, 0.5], ["Mg", "8s", 0.2531, 0, 0.253], ["Mg", "8t", 0.2504, 0.5, 0.2503], ["Zn", "1c", 0.5, 0.5, 0], ["O", "2g", 0, 0, 0.2626], ["O", "2h", 0.5, 0.5, 0.2537], ["O", "4i", 0, 0.5, 0.2523], ["O", "4l", 0.2625, 0, 0], ["O", "4m", 0.2521, 0, 0.5], ["O", "4n", 0.2494, 0.5, 0], ["O", "4o", 0.2504, 0.5, 0.5], ["O", "8r", 0.2502, 0.2502, 0.2497]], "relaxed_in": "r²SCAN", "starting_structure": "a calculated one from the Materials Project"}, "values": {"mean_charges_e": {"Ca": 1.47, "Mg": 1.74, "Zn": 1.29, "O": -1.72}, "charges_of_unlike_sites_e": {"O1": -1.7, "O2": -1.68, "O3": -1.74, "O4": -1.7, "O5": -1.74, "O6": -1.67, "O7": -1.74, "O8": -1.74}, "mean_basin_volumes_Å3": {"Ca": 9.8, "Mg": 4.5, "Zn": 8.5, "O": 14.1}}, "ground_state": {"method": "r²SCAN", "program": "our DFT code", "energy_above_hull_meV_per_atom": 19, "magnetic_order": "none"}, "run_times": {"this_property": ["Our DFT code, r²SCAN single point with Bader charges (64 atoms, 5×5×5 k-mesh): 26 s on 16 vCPUs (AMD EPYC)."]}}